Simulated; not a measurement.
{"material": "amorphous SiO₂/largely crystalline HfO₂ with an oxide layer of Li, at 10.9×10¹⁴ cations/cm²", "family": "thinner and thicker dipole layers between amorphous silica and largely crystalline hafnia", "design": {"dopant": "Li", "codopant": null, "share": 50, "cations": 12}, "added_cations_1e14_per_cm2": {"Li": 10.88}, "method": "Learned potentials made this structure. NEP89 quenched the two films, and PET-MAD relaxed them, and then, with every mass set to 25 u, melted the middle of the stack at 5000 K, held it at 3200 K for 4.5 ps, cooled it to 1400 K in 9 ps and then to 100 K, and relaxed it. r²SCAN at 500 eV (PAW, Γ point, dipole correction) then relaxed it for up to 12 steps, towards 0.12 eV/Å. Atoms tagged 0 stayed where the potentials put them, and those tagged 2 moved as one body. The undoped stacks' and crystalline oxides' values were calculated beforehand in the DFT code, with the same PAW files. A threshold shift is the vacuum step of a blank, which is the same stack with a layer of HfO₂, less this stack's. The blank's layer has as many cations as this one. What HSE06 adds to the blank is taken from a blank with eight. No cell was tested for whether bonds still join the silica to the hafnia.", "check_against_measurements": "At this dose the method failed its check. With La, Al and Y, mean shifts from the blank were 0.37 V off, where predicting no shift gives 0.29, though the three came out in the measured order. From the stack with no layer, which wasn't the check's zero, they were 0.20 V off. The measured values were interpolated or scaled from other doses, and the other elements and quantities are unchecked at this one. No measured shift was compared for Li.", "limits": "There is no silicon channel, gate metal or fixed charge, and the layer was put at the interface by hand. The potentials have no explicit long-range electrostatics. PET-MAD's energies favour large dipoles more than r²SCAN's do, so it probably exaggerates differences between layers. The slab's free faces can set its gap. The melt's height is fixed by an assumed volume for each oxide, which the added thickness mostly repeats.", "note": "This is one small glass. Its step scatters from glass to glass by 0.6 to 1.2 V, depending on the layer, so only the mean of many is a prediction. A state's shares are as the DFT code divides it among the atoms, and another division would give other shares.", "zero_of_the_shifts": "The blank only adds HfO₂ to HfO₂, which should shift nothing, yet its vacuum step lies 0.41 ± 0.05 V from that of the stack with no layer, for an unknown cause. So the zero of these shifts is unsure by about that much, and those from the blank were mostly more negative than the measured ones.", "threshold_shift_of_all_cells_V": {"mean": -1.073, "standard_error": 0.085, "cells": 125, "mean_from_the_stack_with_no_layer": -0.671}, "r2SCAN": {"vacuum_step_hafnia_less_silica_eV": -1.418, "slab_gap_eV": 3.355, "highest_filled_state_shares": {"O": 0.89, "Si": 0.0, "Hf": 0.05, "Li": 0.06}, "lowest_empty_state_shares": {"O": 0.39, "Si": 0.0, "Hf": 0.61, "Li": 0.0}, "threshold_shift_V": -0.513, "largest_force_left_eV_per_angstrom": 0.916, "dopants": {"Li": {"effective_coordination_number": 3.25, "oxygen_bond_angstrom": 1.974, "share_of_its_oxygens_on_Si": 0.57, "share_of_its_oxygens_on_Hf": 0.63}}, "Si_O_Si_bridges": 42, "oxygens_on_one_Si": 12, "O_O_bonds": 0}, "structure_from_the_learned_potentials": {"cell_angstrom": [10.5, 10.5, 28.0], "elements": "O O O Si O Si O Si O O O Si Si O Si O Si O O Si O O O Si Si O O O Si Si O Si O Si O Si O Si O Si O O Si O Si O O O O Si O O O O O O O O O O Si O Si O Si O O O O O Si O O O O O Hf O Hf Hf Hf Hf O O O O Hf O O Hf O O Hf O O Hf O O Hf O O O Hf O O O O Hf O Hf Hf O O O Hf O Hf O Hf O Hf O O Hf O O O O O O O O O O Hf Hf O Hf O Hf O O Hf O Li O Li O Li Li Li Li O Li O Li O Li Li O Li Li", "tags": "000101100101110000010110110111000110101010011011010010101100001101010001111121112211212122222212221121112121221222111212111222212112112122122112111111111111111111", "positions_angstrom": [[5.747, 2.725, 7.695], [1.735, 3.892, 5.727], [0.318, 4.396, 7.873], [6.199, 3.086, 9.235], [6.294, 5.914, 7.555], [4.79, 4.371, 11.526], [1.426, 3.962, 10.253], [0.259, 4.372, 6.246], [9.318, 0.576, 5.465], [8.989, 3.461, 12.004], [5.131, 6.697, 5.46], [10.108, 10.213, 13.814], [0.572, 5.022, 9.347], [7.315, 1.564, 13.766], [8.843, 1.992, 6.125], [10.344, 5.91, 5.842], [7.461, 5.685, 8.657], [9.013, 8.357, 6.105], [1.593, 8.544, 7.829], [6.922, 8.147, 10.453], [6.5, 4.325, 5.504], [5.544, 8.844, 9.937], [9.336, 9.903, 12.341], [5.953, 2.95, 6.106], [1.486, 8.076, 9.379], [6.707, 7.909, 12.05], [3.918, 0.04, 8.692], [9.701, 5.249, 10.215], [9.544, 4.974, 11.818], [4.198, 8.949, 9.035], [9.634, 3.344, 5.635], [9.035, 6.769, 6.307], [1.346, 0.962, 8.497], [1.879, 4.152, 11.835], [2.137, 2.868, 12.751], [6.416, 5.857, 5.926], [0.343, 8.821, 10.275], [2.049, 9.017, 6.346], [6.687, 1.945, 10.206], [10.226, 0.905, 8.528], [7.124, 6.668, 9.873], [4.352, 7.884, 7.798], [3.193, 3.701, 6.455], [1.292, 6.475, 9.328], [6.924, 6.421, 12.789], [0.735, 9.336, 5.489], [2.962, 8.446, 9.996], [5.9, 5.446, 11.988], [9.304, 1.963, 7.694], [4.638, 10.125, 14.047], [8.743, 6.346, 7.88], [9.842, 10.011, 7.801], [8.503, 6.02, 12.469], [4.4, 3.028, 5.542], [6.587, 6.548, 14.314], [3.531, 5.275, 6.936], [5.027, 4.004, 9.952], [3.281, 5.015, 11.762], [7.236, 1.981, 5.79], [2.794, 10.474, 6.454], [9.833, 9.723, 6.201], [7.792, 6.409, 5.352], [9.56, 9.717, 10.75], [4.864, 3.072, 12.474], [3.943, 6.858, 6.562], [9.727, 0.744, 10.081], [7.516, 4.09, 8.974], [9.088, 9.707, 14.98], [2.828, 7.73, 5.748], [3.059, 2.506, 7.577], [2.815, 0.906, 7.806], [8.195, 9.081, 10.162], [4.293, 4.875, 17.924], [10.286, 1.346, 13.931], [7.624, 7.821, 16.838], [1.075, 9.661, 13.746], [0.504, 5.572, 22.218], [1.96, 5.845, 17.725], [8.832, 2.69, 13.868], [0.513, 1.81, 18.473], [2.255, 8.236, 21.113], [7.503, 5.573, 22.218], [0.409, 8.342, 16.981], [1.996, 0.488, 18.189], [7.504, 6.825, 20.634], [7.318, 10.161, 17.768], [9.253, 8.236, 21.116], [5.786, 2.461, 18.906], [7.501, 4.101, 20.83], [5.75, 2.985, 21.12], [0.502, 9.351, 20.83], [9.252, 4.425, 22.645], [7.504, 0.32, 22.224], [7.501, 1.574, 20.642], [5.429, 3.655, 15.129], [0.503, 0.319, 22.224], [5.758, 9.673, 22.646], [2.253, 4.423, 22.648], [2.464, 3.988, 17.156], [2.52, 4.146, 15.159], [7.506, 9.354, 20.827], [2.311, 2.911, 19.032], [5.761, 3.657, 17.066], [3.962, 8.656, 13.89], [5.748, 1.617, 22.597], [9.203, 8.15, 18.981], [2.251, 6.865, 22.586], [7.727, 6.621, 18.467], [5.753, 6.868, 22.588], [4.002, 5.572, 22.216], [3.868, 6.77, 18.404], [4.0, 4.099, 20.828], [9.251, 9.671, 22.648], [9.254, 1.615, 22.597], [3.834, 2.909, 14.226], [6.998, 5.173, 17.336], [5.789, 8.976, 17.071], [2.25, 1.613, 22.599], [9.124, 9.263, 16.964], [5.75, 4.427, 22.642], [3.789, 1.316, 18.544], [9.504, 5.689, 18.153], [9.618, 0.53, 17.809], [2.251, 2.982, 21.123], [0.503, 6.824, 20.633], [4.003, 6.825, 20.633], [2.255, 9.67, 22.644], [4.612, 10.141, 18.093], [9.255, 6.866, 22.59], [9.207, 2.767, 19.038], [0.64, 3.149, 17.015], [0.503, 1.572, 20.641], [2.308, 8.008, 19.02], [3.902, 2.45, 16.882], [9.251, 2.984, 21.122], [0.469, 6.998, 18.466], [4.0, 1.573, 20.641], [5.756, 8.236, 21.114], [5.778, 7.661, 18.886], [4.005, 0.32, 22.224], [4.008, 9.352, 20.83], [7.343, 2.364, 16.778], [7.706, 1.478, 18.485], [0.503, 4.099, 20.831], [4.77, 8.733, 12.07], [0.578, 5.023, 12.479], [1.773, 0.99, 13.46], [5.709, 10.037, 15.318], [9.322, 4.05, 17.072], [0.608, 4.388, 14.788], [8.453, 2.331, 10.52], [6.024, 1.549, 12.024], [4.302, 7.62, 16.67], [2.214, 8.456, 14.244], [9.16, 4.198, 15.058], [2.062, 9.281, 17.61], [5.447, 10.378, 12.684], [7.706, 5.564, 15.448], [7.244, 10.166, 13.421], [3.617, 0.908, 14.331], [4.864, 7.187, 14.814], [6.65, 1.232, 15.426]]}, "structure_after_r2SCAN": {"cell_angstrom": [10.5, 10.5, 28.0], "elements": "O O O Si O Si O Si O O O Si Si O Si O Si O O Si O O O Si Si O O O Si Si O Si O Si O Si O Si O Si O O Si O Si O O O O Si O O O O O O O O O O Si O Si O Si O O O O O Si O O O O O Hf O Hf Hf Hf Hf O O O O Hf O O Hf O O Hf O O Hf O O Hf O O O Hf O O O O Hf O Hf Hf O O O Hf O Hf O Hf O Hf O O Hf O O O O O O O O O O Hf Hf O Hf O Hf O O Hf O Li O Li O Li Li Li Li O Li O Li O Li Li O Li Li", "tags": "000101100101110000010110110111000110101010011011010010101100001101010001111121112211212122222212221121112121221222111212111222212112112122122112111111111111111111", "positions_angstrom": [[5.747, 2.725, 7.695], [1.735, 3.892, 5.727], [0.318, 4.396, 7.873], [6.226, 3.084, 9.225], [6.294, 5.914, 7.555], [4.804, 4.404, 11.456], [1.456, 3.915, 10.231], [0.259, 4.372, 6.246], [9.318, 0.576, 5.465], [8.723, 3.463, 12.166], [5.131, 6.697, 5.46], [10.033, 10.479, 13.653], [0.541, 4.974, 9.377], [7.091, 1.287, 13.469], [8.843, 1.992, 6.125], [10.344, 5.91, 5.842], [7.461, 5.685, 8.657], [9.013, 8.357, 6.105], [1.593, 8.544, 7.829], [6.922, 8.142, 10.432], [6.5, 4.325, 5.504], [5.545, 8.796, 9.896], [9.27, 9.937, 12.255], [5.953, 2.95, 6.106], [1.464, 8.054, 9.369], [6.82, 7.941, 12.037], [3.918, 0.04, 8.692], [9.678, 5.115, 10.284], [9.494, 4.87, 11.902], [4.208, 8.952, 9.02], [9.634, 3.344, 5.635], [9.035, 6.769, 6.307], [1.346, 0.962, 8.497], [1.91, 4.092, 11.815], [2.215, 2.797, 12.693], [6.416, 5.857, 5.926], [0.337, 8.816, 10.269], [2.049, 9.017, 6.346], [6.667, 1.906, 10.164], [10.226, 0.905, 8.528], [7.136, 6.65, 9.887], [4.352, 7.884, 7.798], [3.193, 3.701, 6.455], [1.219, 6.462, 9.354], [6.932, 6.453, 12.774], [0.735, 9.336, 5.489], [2.958, 8.423, 9.984], [5.869, 5.509, 11.965], [9.304, 1.963, 7.694], [4.588, 9.958, 13.797], [8.743, 6.346, 7.88], [9.842, 10.011, 7.801], [8.521, 6.032, 12.528], [4.4, 3.028, 5.542], [6.533, 6.565, 14.29], [3.531, 5.275, 6.936], [5.059, 4.052, 9.89], [3.286, 4.995, 11.727], [7.236, 1.981, 5.79], [2.794, 10.474, 6.454], [9.833, 9.723, 6.201], [7.792, 6.409, 5.352], [9.536, 9.715, 10.69], [4.956, 3.053, 12.309], [3.943, 6.858, 6.562], [9.727, 0.748, 10.07], [7.516, 4.09, 8.974], [9.156, 9.798, 14.842], [2.828, 7.73, 5.748], [3.059, 2.506, 7.577], [2.815, 0.906, 7.806], [8.182, 9.075, 10.079], [4.668, 4.759, 17.536], [9.943, 1.597, 13.828], [8.018, 7.65, 16.505], [1.04, 10.016, 13.591], [0.869, 5.452, 21.84], [2.329, 5.716, 17.495], [8.262, 2.74, 14.029], [0.875, 1.685, 18.077], [2.62, 8.116, 20.735], [7.867, 5.452, 21.84], [0.785, 8.263, 16.541], [2.37, 0.381, 17.753], [7.869, 6.705, 20.256], [7.635, 10.035, 17.356], [9.618, 8.116, 20.738], [6.15, 2.355, 18.518], [7.866, 3.981, 20.452], [6.115, 2.865, 20.742], [0.867, 9.231, 20.452], [9.616, 4.304, 22.267], [7.869, 0.2, 21.846], [7.866, 1.454, 20.264], [5.911, 3.569, 14.76], [0.868, 0.199, 21.846], [6.122, 9.553, 22.267], [2.618, 4.302, 22.269], [2.793, 3.916, 16.833], [2.913, 4.144, 14.887], [7.87, 9.233, 20.448], [2.663, 2.777, 18.65], [6.157, 3.55, 16.705], [3.709, 8.588, 13.761], [6.113, 1.497, 22.218], [9.588, 8.056, 18.636], [2.616, 6.745, 22.207], [8.107, 6.494, 18.165], [6.118, 6.748, 22.21], [4.366, 5.452, 21.838], [4.215, 6.623, 18.096], [4.364, 3.979, 20.45], [9.616, 9.551, 22.27], [9.619, 1.495, 22.218], [4.138, 2.783, 14.091], [7.381, 5.007, 17.148], [6.137, 8.769, 16.665], [2.615, 1.492, 22.22], [9.464, 9.154, 16.698], [6.115, 4.307, 22.264], [4.167, 1.195, 18.141], [9.909, 5.616, 17.819], [9.93, 0.385, 17.558], [2.616, 2.862, 20.744], [0.867, 6.704, 20.254], [4.368, 6.705, 20.254], [2.62, 9.55, 22.265], [5.019, 10.06, 17.673], [9.62, 6.746, 22.212], [9.554, 2.657, 18.639], [0.988, 3.009, 16.598], [0.868, 1.452, 20.262], [2.665, 7.927, 18.664], [4.272, 2.372, 16.462], [9.616, 2.864, 20.743], [0.854, 6.952, 18.083], [4.365, 1.453, 20.262], [6.12, 8.116, 20.735], [6.134, 7.537, 18.522], [4.37, 0.2, 21.845], [4.372, 9.232, 20.451], [7.69, 2.178, 16.315], [8.059, 1.357, 18.073], [0.868, 3.979, 20.452], [4.163, 8.636, 11.841], [0.56, 4.842, 12.478], [2.045, 0.981, 13.13], [5.831, 9.725, 14.914], [9.592, 4.004, 16.808], [0.592, 3.603, 14.568], [8.354, 2.119, 10.853], [5.932, 1.394, 11.83], [4.495, 7.577, 16.416], [1.916, 8.585, 14.159], [9.15, 4.253, 14.961], [2.652, 9.142, 17.174], [5.183, 10.169, 12.326], [8.068, 5.871, 15.301], [7.05, 9.952, 13.035], [3.74, 0.823, 14.196], [4.703, 7.124, 14.56], [7.088, 0.608, 15.229]]}, "run_times": ["melt and quench of 2 cells with the learned potential PET-MAD, 64 runs (162 atoms): 2,382 to 5,534 s each on 4 vCPUs (AMD EPYC, Intel Xeon).", "r²SCAN relaxation, 125 runs (162 atoms): 84 to 815 s each on 16 vCPUs (AMD EPYC, Intel Xeon).", "HSE06 single point, 4 runs (162 atoms): 413 to 590 s each on 16 vCPUs (AMD EPYC)."]}